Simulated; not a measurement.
{"formula": "CaMgAgGe2", "space_group": "I-4m2", "property": "relaxed structure and formation energy", "method": {"name": "r²SCAN", "program": "dft", "known_error": "On alloys and other crystals with few anions or none in our tests, it missed measured formation enthalpies by 0.05 eV per atom and volumes by 1.5% on average. Its competing phases and elements may have used one too. Put on one zero, their energies agreed within 0.13 meV per atom in nine of ten, but about one magnetic run in fifty ended in another state."}, "notes": ["A learned potential took the relaxation's first steps, and DFT finished it. No distortion of lower symmetry was looked for, except any that an order of spins or orbitals brings, so the crystal may be unstable against one.", "The hull is built from a list of measured and predicted phases of these elements, in the same method. Most of those were relaxed by a learned potential and then loosely by DFT, which in a few left the potential's cell as it was.", "In our tests the cohesive energies of 22 transition metals missed by 0.4 eV per atom on average, and a compound carries its elements' errors in proportion.", "The states at the Fermi level are averaged over about 0.1 eV.", "The formation energy is relative to fcc Ca, hcp Mg, fcc Ag and diamond Ge.", "Our list of phases has no other structure of this formula, so none was compared."], "values": {"formation_energy_eV_per_atom": -0.444, "energy_above_hull_meV_per_atom": 0, "cohesive_energy_eV_per_atom": 3.33, "band_gap_eV": 0.0, "states_at_fermi_level_per_eV_per_atom": 0.19, "unenhanced_sommerfeld_coefficient_mJ_per_K2_per_mol_of_atoms": 0.45, "density_g_per_cm3": 5.05, "volume_Å3_per_atom": 20.88, "magnetic_order": "none", "dimensions_of_bonding": 3, "is_polar": false, "nearest_neighbours_Å": {"Ge–Ge": 2.43, "Ag–Ge": 2.69, "Mg–Ge": 2.69, "Ca–Ge": 3.27}, "neighbours": {"Ca": "8 Ge at 3.27 Å, 4 Mg at 3.56 Å and 4 Ag at 3.56 Å", "Mg": "4 Ge at 2.69 Å, 4 Ag at 3.03 Å and 4 Ca at 3.56 Å", "Ag": "4 Ge at 2.69 Å, 4 Mg at 3.03 Å and 4 Ca at 3.56 Å", "Ge": "1 Ge at 2.43 Å, 2 Mg at 2.69 Å, 2 Ag at 2.69 Å and 4 Ca at 3.27 Å"}, "lowest_mixture_of_other_formulas": [{"formula": "CaGe2", "space_group": "R-3m", "share_of_atoms": 0.339, "formation_energy_eV_per_atom": -0.56, "structure_is_from": "the Materials Project"}, {"formula": "Mg2Ge", "space_group": "Fm-3m", "share_of_atoms": 0.261, "formation_energy_eV_per_atom": -0.351, "structure_is_from": "the Materials Project"}, {"formula": "CaAgGe", "space_group": "Pnma", "share_of_atoms": 0.261, "formation_energy_eV_per_atom": -0.531, "structure_is_from": "the Materials Project"}, {"formula": "Mg3Ag13", "space_group": "P4mm", "share_of_atoms": 0.139, "formation_energy_eV_per_atom": -0.098, "structure_is_by_analogy": true}], "energy_above_that_mixture_meV_per_atom": -11}, "structure": {"cell": {"a": 4.29, "c": 11.344}, "sites": [["Ca", "2a", 0, 0, 0], ["Mg", "2c", 0, 0.5, 0.25], ["Ag", "2d", 0, 0.5, 0.75], ["Ge", "4e", 0, 0, 0.393]], "relaxed_in": "r²SCAN", "before_relaxation": {"source": "a guess, made by putting other elements into another crystal's structure, and relaxing or resizing it with learned potentials", "space_group": "I-4m2", "cell": {"a": 4.289, "c": 11.392}, "sites": [["Ca", "2a", 0, 0, 0], ["Mg", "2c", 0, 0.5, 0.25], ["Ag", "2d", 0, 0.5, 0.75], ["Ge", "4e", 0, 0, 0.3932]]}}, "notes_on_the_results": {"notes": ["The relaxed crystal is itself among the listed phases, one built by analogy with a form of SrMgAgGe₂.", "No moments survive from a start with parallel spins."]}, "run_times": {"relaxation_and_ground_state": ["The learned potential PET-MAD, first guess at the structure, which DFT may not use (5 atoms): 13 s on 4 vCPUs (AMD EPYC).", "r²SCAN single point, 4 runs (5 atoms): from 9 s (100 k-points, spin-polarised) to 17 s (864 k-points) on 4 vCPUs (AMD EPYC), summing to 46 s.", "r²SCAN relaxation, 2 runs (5 atoms, 4 steps): 14 s (400 k-points) and 24 s (864 k-points) on 4 vCPUs (AMD EPYC).", "r²SCAN single point with band energies (5 atoms, 512 k-points, bands at 184 k-points): 27 s on 4 vCPUs (AMD EPYC).", "Together these used 8.3 vCPU-minutes."]}}